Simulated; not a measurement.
{"formula": "FrCuFeF6", "space_group": "P1", "property": "electric field gradients and quadrupole couplings", "method": {"name": "r²SCAN+U (U = 2.5 eV on Fe)", "program": "dft", "known_error": "In our tests on 74 crystals, none a known magnet or with a U, 83 quadrupole couplings lay typically 10% from the measured ones, but small ones can be far off, and in four salts with nearly degenerate d orbitals Fe's Mössbauer splittings were mostly 1.6 to 3 times too large."}, "notes": ["The gradients are for atoms at rest. Vzz is the tensor's principal value of largest size. A coupling is the size of eQVzz/h, for the isotope's tabulated quadrupole moment Q (Stone, IAEA, INDC(NDS)-0833, 2021). A site's number counts its element's sites in the structure's order.", "We haven't compared a gradient at Fr1 and Fr2 with measurement, so the known error doesn't cover it.", "The gradients are those of the magnetic state, whose order, uneven filling of the orbitals or slight distortion can give a site a gradient or an asymmetry that the structure's symmetry forbids. Where it makes a site's atoms differ, the largest is given. An NQR line leaves out the hyperfine field of that order, which would split it.", "The values leave out spin–orbit coupling.", "The remaining notes are on the crystal's structure and ground state.", "The crystal's structure is within 0.1 Å of space group C2/m.", "Nearly all the compounds of Fr from which the hull is built are copies of like elements' compounds, so a missing competing phase is likelier than usual.", "r²SCAN+U can choose the wrong magnetic order, or give one to a crystal that really has none."], "caution": "Some of these results are doubtful; see the notes after them.", "structure": {"cell": {"a": 7.148, "b": 7.25, "c": 7.523, "alpha": 118.26, "beta": 90.28, "gamma": 119.28}, "sites": [["Fr", "1a", 0, 0, 0], ["Fr", "1a", 0.238, 0.4783, 0.7317], ["Cu", "1a", 0.1205, 0.7409, 0.3661], ["Cu", "1a", 0.6189, 0.7411, 0.3662], ["Fe", "1a", 0.6198, 0.2409, 0.8661], ["Fe", "1a", 0.6203, 0.2418, 0.3664], ["F", "1a", 0.3047, 0.6134, 0.3028], ["F", "1a", 0.3071, 0.0042, 0.3076], ["F", "1a", 0.3074, 0.9933, 0.702], ["F", "1a", 0.5469, 0.481, 0.0239], ["F", "1a", 0.5494, 0.4857, 0.4256], ["F", "1a", 0.5624, 0.1246, 0.0662], ["F", "1a", 0.6773, 0.3577, 0.6665], ["F", "1a", 0.6901, 0.9965, 0.3073], ["F", "1a", 0.6927, 0.0007, 0.7076], ["F", "1a", 0.9305, 0.8598, 0.4238], ["F", "1a", 0.9321, 0.4882, 0.0295], ["F", "1a", 0.9345, 0.478, 0.4271]], "relaxed_in": "r²SCAN+U (U = 2.5 eV on Fe)", "starting_structure": "a guess, made by putting other elements into another crystal's structure, with its cell estimated from like compounds, by learned potentials and a fit to DFT's volumes"}, "values": {"sites": {"Fr1": {"Vzz_1e21_V_per_m2": 7.04, "asymmetry": 0.67}, "Fr2": {"Vzz_1e21_V_per_m2": 8.44, "asymmetry": 0.6}, "Cu1": {"Vzz_1e21_V_per_m2": 23.4, "asymmetry": 0.82, "Vzz_axis": "towards a neighbouring F", "isotope": "63Cu", "quadrupole_coupling_size_MHz": 124, "highest_NQR_line_MHz": 68.8}, "Cu2": {"Vzz_1e21_V_per_m2": -24.8, "asymmetry": 0.27, "Vzz_axis": "at 87° to its shortest bond (to F)", "isotope": "63Cu", "quadrupole_coupling_size_MHz": 132, "highest_NQR_line_MHz": 66.7}, "Fe1": {"Vzz_1e21_V_per_m2": 6.74, "asymmetry": 0.17}, "Fe2": {"Vzz_1e21_V_per_m2": 2.21, "asymmetry": 0.86}, "F1": {"Vzz_1e21_V_per_m2": 12.2, "asymmetry": 0.46}, "F2": {"Vzz_1e21_V_per_m2": 9.52, "asymmetry": 0.32}, "F3": {"Vzz_1e21_V_per_m2": 7.14, "asymmetry": 0.38}, "F4": {"Vzz_1e21_V_per_m2": 6.83, "asymmetry": 0.34}, "F5": {"Vzz_1e21_V_per_m2": 10.5, "asymmetry": 0.3}, "F6": {"Vzz_1e21_V_per_m2": 9.55, "asymmetry": 0.21}, "F7": {"Vzz_1e21_V_per_m2": 9.53, "asymmetry": 0.21}, "F8": {"Vzz_1e21_V_per_m2": 10.5, "asymmetry": 0.3}, "F9": {"Vzz_1e21_V_per_m2": 6.83, "asymmetry": 0.35}, "F10": {"Vzz_1e21_V_per_m2": 13.9, "asymmetry": 0.31}, "F11": {"Vzz_1e21_V_per_m2": 7.17, "asymmetry": 0.37}, "F12": {"Vzz_1e21_V_per_m2": 8.81, "asymmetry": 0.37}}}, "ground_state": {"method": "r²SCAN+U", "program": "dft", "energy_above_hull_meV_per_atom": 0, "magnetic_order": "antiferromagnetic"}, "notes_on_the_results": {"notes": ["By Löwdin's projections, Cu1's d orbitals hold 9.16 electrons, and dxy + dx²−y² − (dxz + dyz)/2 − dz² is +0.68, with z along the axis of Vzz; Cu2's d orbitals hold 9.16 electrons, and dxy + dx²−y² − (dxz + dyz)/2 − dz² is −0.74, with z along the axis of Vzz. These counts move charge from anions to cations, so they compare only between sites with like neighbours, and to about 0.03 electron. A positive imbalance makes Vzz more positive, but uneven p orbitals, which aren't counted, often outweigh it.", "Where the asymmetry is near 1, Vzz's sign and axis say little.", "The remaining notes are on the crystal's structure and ground state.", "The crystal's relaxation began in space group Imma with 18 atoms in the primitive cell, and didn't keep that symmetry.", "The crystal has moments on Cu, which has no U, and in our tests on such compounds the gap in r²SCAN+U was typically a third of HSE06's."]}, "run_times": {"this_property": ["r²SCAN+U single point with electric field gradients (36 atoms, 75 k-points, spin-polarised): 4.4 min on 16 vCPUs (Intel Xeon).", "r²SCAN+U single point (36 atoms, 75 k-points, spin-polarised): 8.2 min on 16 vCPUs (Intel Xeon).", "Together these used 3.4 vCPU-hours."]}}